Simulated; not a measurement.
{"property": "migration barrier of a dopant or an impurity", "host": "BAs", "host_structure": "zinc-blende", "guest": "H", "defect": "interstitial H", "charge": 1, "unpaired_electrons": 0, "choice_of_charge": "A rough first look in r²SCAN tried the charges +1 and −1. This one was taken as the lowest of those over part of the gap. It needn't be the stable one at a given Fermi level.", "definition": "The highest point of the lowest path that was found on which the guest can travel without end in at least one direction, counted from the defect's lowest form (a form is a relaxed local minimum), at a fixed charge and spin. As for diffusion in equilibrium, the path needn't pass through that form, though a guest that starts there has to get out of it first. The guest may take a host atom's site while that atom stays beside it (within 3.3 Å for the lowest form, unless the path has a lower one, and about 4.7 Å on the way, or 0.3 Å more in the larger cell). It leaves out the energy to form the defect, and any trapping at others.", "method": "Plane-wave PAW DFT in our DFT code, on the host's r²SCAN lattice, with the supercell fixed and all atoms free. Forms were relaxed from many starts and joined by climbing-image elastic bands, in r²SCAN at 420 eV, in 64 sites with 2×2×2 k-points. The search then went on from its low forms and hops in 216 sites with one mean-value k-point. In all it took 48 relaxations and 32 bands in r²SCAN. r²SCAN's barrier is from single points on the deciding structures, at 520 eV with 2×2×2 k-points. HSE06's adds to each of those the change from r²SCAN to HSE06 in the 64-site cell, where both relaxed the forms and the bands. HSE06 had no search of its own. The barrier has no spin polarisation. Single points at 420 eV, with the searches' k-points, then tested the lowest form and the highest saddle against r²SCAN's triplet and, if that lay under 2.5 eV above, against a start with opposite spins. Warnings about magnetism can come from those. A charged cell has a uniform background, and no correction, which would nearly cancel in a barrier. There is no zero-point, thermal, spin–orbit or added dispersion term.", "known_errors": "Against measured barriers of interstitials, r²SCAN missed 13 in covalent semiconductors, mostly silicon, by 0.11 eV on average (at worst 0.75 too low); 5 of H, Li and He in TiO₂, SnO₂ and In₂O₃ by 0.42 eV on average (at worst 1.15 too low); and 10 loosely measured ones, most in nitrides, by 0.43 eV on average (at worst 1.15 too low). HSE06 did about as well. None was of a halogen or in HfO₂, ZrO₂ or Al₂O₃, and a measured barrier can include trapping or be along a harder direction. The search can miss a lower form or path. A second one, with other random starts and twice the effort, moved 3 of 97 barriers by over 0.1 eV. VASP, on the same structures, came within 0.02 eV of 18 r²SCAN barriers of closed-shell defects in hosts with a gap, on average, and 0.11 at worst.", "migration_barrier_eV": {"r2SCAN": 0.76, "HSE06": 0.73}, "r2SCAN_barrier_is_for_travel": "in all three dimensions", "directions": {"about": "These are r²SCAN's as relaxed, and those by extent count from form A. Directions and planes are in the conventional cell, and stand for their equivalents, which together may span more dimensions than one path does. All but the lowest had a lighter search, and so are upper bounds.", "r2SCAN_barriers_by_extent_of_travel_eV": {"in all three dimensions": 0.76}}, "path": {"about": "Structures and energies here are r²SCAN's as relaxed, before the final single points, and energies count from form A. A letter stands for all of a form's copies by symmetry, and a hop may be taken either way. Up to five of the lowest forms are listed, with those on the path. Other atoms than those named may lie well off their sites.", "forms": {"A": {"r2SCAN_energy_eV": 0.0, "is": "H 1.0 Å from a site of B. Nearest to the guest are 1 B at 1.26 Å and 1 As at 1.60 Å."}}, "hops": [{"hop": 1, "between": ["A", "A"], "largest_moves": "H by 1.8 Å", "r2SCAN_energies_along_it_eV": [0.0, 0.01, 0.27, 0.76, 0.05, 0.02], "is_the_highest": true}, {"hop": 2, "between": ["A", "A"], "largest_moves": "H by 1.1 Å", "r2SCAN_energies_along_it_eV": [0.0, 0.06, 0.16, 0.06, 0.0]}], "a_sequence_of_hops_that_repeats": [1, 2], "at_the_highest_saddle": "Nearest to the guest are 1 As at 1.59 Å and 2 B at 1.72 Å."}, "r2SCAN_as_relaxed_by_sites_in_the_supercell_eV": {"64": 0.74, "216": 0.76, "64, for the larger cell's form and saddle": 0.74}, "structures": {"about": "The cells are the host's r²SCAN ones. The atoms are those within 4.5 Å of the guest, in Å from it, as r²SCAN relaxed them. The saddle needn't lie beside the lowest form.", "space_group": "F-43m (216)", "conventional_cell_ang": [[4.784, 0.0, 0.0], [0.0, 4.784, 0.0], [0.0, 0.0, 4.784]], "supercell_ang": [[0.0, -14.351, 0.0], [-14.351, 0.0, 0.0], [0.0, 0.0, -14.351]], "lowest_form": ["H 0.00 0.00 0.00", "B -0.57 0.56 0.98", "As 1.04 -1.05 -0.61", "As -1.65 1.64 -0.39", "B 2.07 0.37 -1.65", "B -0.37 -2.08 -1.65", "As 0.82 1.61 2.03", "As -1.61 -0.83 2.03", "B 2.06 -2.06 0.82", "B -0.38 2.76 -1.58", "B -2.77 0.37 -1.58", "As 0.81 1.56 -2.79", "As -1.56 -0.82 -2.79", "B 2.01 2.76 0.79", "B -2.77 -2.02 0.79", "As 3.22 1.56 -0.40", "As -1.57 -3.23 -0.40", "B 2.01 0.37 3.19", "B -0.37 -2.02 3.19", "As 3.22 -0.82 2.00", "As 0.81 -3.23 2.00", "B -0.37 0.37 -3.99", "B -2.81 2.81 0.82", "As 0.82 3.96 -0.40", "As -3.97 -0.82 -0.40", "B -0.39 2.79 3.22", "B -2.80 0.38 3.22", "As 3.26 -0.85 -2.84", "As 0.84 -3.27 -2.84"], "highest_saddle": ["H 0.00 0.00 0.00", "As -1.59 0.00 0.00", "B -0.18 1.21 -1.21", "B -0.18 -1.21 1.21", "As 1.00 -0.01 -2.41", "As 1.00 2.41 0.02", "As 1.00 -2.41 -0.01", "As 1.00 0.01 2.41", "B 2.19 -1.20 -1.20", "B 2.19 1.20 1.20", "B -2.64 -1.25 -1.25", "B -2.64 1.25 1.25", "As 3.38 0.00 0.00", "As -1.42 2.39 -2.39", "As -1.42 -2.40 2.40", "As -1.40 -2.41 -2.41", "As -1.40 2.41 2.41", "B -0.22 -1.20 -3.60", "B -0.22 3.60 1.20", "B -0.22 -3.60 -1.20", "B -0.22 1.20 3.60", "B 2.18 1.20 -3.59", "B 2.18 3.59 -1.20", "B 2.18 -3.60 1.20", "B 2.18 -1.20 3.60"]}, "warnings_in_any_run_including_those_set_aside": {"cutoff_below_recommended": "The cutoff of 420 eV is below the recommended 500 eV.", "barrier_in_doubt": "The path is highest at an end point, so it has no barrier, to the accuracy of force_tolerance.", "lost_moment": "An atom or the cell lost its initial magnetic moment.", "neb_end_point": "The first end point has a residual force of 0.0854 eV/Å, so the barrier from this end point is underestimated."}, "run_times": ["a first look at one charge, with several r²SCAN relaxations side by side, in our DFT code (65 atoms): 300 s on 16 vCPUs (AMD EPYC).", "a stretch of the search, which is many r²SCAN relaxations and elastic bands, in our DFT code, 2 runs (65 to 217 atoms): 1,833 to 5,823 s each on 16 vCPUs (AMD EPYC).", "r²SCAN single point, in our DFT code, 2 runs (65 atoms): 28 to 36 s each on 16 vCPUs (AMD EPYC).", "r²SCAN single point, at the higher cutoff and on the finer mesh, in our DFT code, 2 runs (217 atoms): 195 to 203 s each on 16 vCPUs (AMD EPYC).", "relaxations in r²SCAN and then in HSE06, in our DFT code (65 atoms): 159 s on 16 vCPUs (AMD EPYC).", "elastic bands in r²SCAN and then in HSE06, with their ends' relaxations, in our DFT code (65 atoms): 605 s on 16 vCPUs (AMD EPYC).", "HSE06 single point, in our DFT code (65 atoms): 90 s on 16 vCPUs (AMD EPYC).", "r²SCAN single points that test a closed shell against spin-polarised states, in our DFT code (217 atoms): 498 s on 16 vCPUs (AMD EPYC).", "r²SCAN and HSE06 single points that test a closed shell against spin-polarised states, in our DFT code, 2 runs (65 atoms): 562 to 649 s each on 16 vCPUs (AMD EPYC)."]}